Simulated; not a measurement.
{"formula": "CsK3Cu2P2", "space_group": "Pm", "property": "relaxed structure and formation energy", "method": {"name": "r²SCAN+rVV10", "program": "dft"}, "notes": ["The hull is built from a list of measured and predicted phases of these elements, in the same method. Most of those were relaxed by a learned potential and then loosely by DFT, which in a few left the potential's cell as it was.", "In our tests the cohesive energies of 22 transition metals missed by 0.4 eV per atom on average, and a compound carries its elements' errors in proportion.", "A label such as K1 counts that element's sites, in the structure's order.", "The formation energy is relative to bcc Cs, bcc K, fcc Cu and black P (measured enthalpies usually start from red P or else from white P, which lies higher).", "Our list of phases has no other structure of this formula, so none was compared.", "The gap in r²SCAN+rVV10 is typically 20 to 30% too narrow, by our tests."], "values": {"formation_energy_eV_per_atom": -0.413, "energy_above_hull_meV_per_atom": 17, "cohesive_energy_eV_per_atom": 2.78, "band_gap_eV": 1.11, "gap_is_direct": true, "least_direct_gap_eV": 1.11, "density_g_per_cm3": 3.35, "volume_Å3_per_atom": 27.18, "magnetic_order": "none", "dimensions_of_bonding": 3, "is_polar": true, "nearest_neighbours_Å": {"Cu–P": 2.22, "K–P": 3.32, "K–Cu": 3.39, "Cs–K": 3.43}, "neighbours": {"Cs": "6 K at 3.43 to 3.77 Å, 4 Cu (2 at 3.50 and 2 at 3.54 Å) and 4 P (1 at 3.59, 1 at 3.64 and 2 at 3.69 Å)", "K1 and K3": "4 P at 3.32 to 3.43 Å, 2 Cs at 3.43 to 3.77 Å, 2 Cu at 3.41 to 3.53 Å and 4 K at 3.41 to 3.82 Å", "K2": "4 Cu (2 at 3.39 and 2 at 3.53 Å), 4 K (1 at 3.41, 2 at 3.64 and 1 at 3.82 Å), 4 P (1 at 3.55, 2 at 3.69 and 1 at 3.71 Å) and 2 Cs at 3.65 Å [1 more P at 4.44 Å]", "Cu": "2 P at 2.22 Å (177° apart), 2 Cu at 2.81 and 2.96 Å, 4 K (1 at 3.39, 1 at 3.41 and 2 at 3.53 Å) and 2 Cs at 3.50 and 3.54 Å", "P1 and P2": "2 Cu at 2.22 Å (79 to 83° apart), 6 K at 3.32 to 3.71 Å and 2 Cs at 3.59 to 3.69 Å"}, "lowest_mixture_of_other_formulas": [{"formula": "K2CuP", "space_group": "Cmcm", "share_of_atoms": 0.75, "formation_energy_eV_per_atom": -0.432, "structure_is_from": "the Materials Project"}, {"formula": "Cs2CuP", "space_group": "Cmcm", "share_of_atoms": 0.25, "formation_energy_eV_per_atom": -0.424, "structure_is_by_analogy": true}], "energy_above_that_mixture_meV_per_atom": 17}, "structure": {"cell": {"a": 5.947, "b": 5.767, "c": 6.677, "beta": 108.31}, "sites": [["Cs", "1a", 0, 0, 0], ["K", "1a", 0.3529, 0, 0.6811], ["K", "1b", 0.1069, 0.5, 0.353], ["K", "1b", 0.7627, 0.5, 0.6755], ["Cu", "2c", 0.5616, 0.2565, 0.1854], ["P", "1a", 0.7544, 0, 0.4275], ["P", "1b", 0.3589, 0.5, 0.9367]], "relaxed_in": "r²SCAN+rVV10", "before_relaxation": {"source": "a calculated one from the Open Quantum Materials Database", "space_group": "Pm", "cell": {"a": 6.258, "b": 5.88, "c": 6.395, "beta": 107.29}, "sites": [["Cs", "1a", 0, 0, 0], ["K", "1a", 0.3456, 0, 0.6661], ["K", "1b", 0.058, 0.5, 0.3698], ["K", "1b", 0.7148, 0.5, 0.6963], ["Cu", "2c", 0.5368, 0.2516, 0.1852], ["P", "1a", 0.7474, 0, 0.4269], ["P", "1b", 0.3162, 0.5, 0.9484]]}}, "notes_on_the_results": {"notes": ["DFT reaches this structure both by itself and after a learned potential has taken the relaxation's first steps. No distortion of lower symmetry was looked for, except any that an order of spins or orbitals brings, so the crystal may be unstable against one.", "No moments survive from a start with parallel spins.", "The band gap is direct, at Γ."], "on_the_method": {"known_error": "On compounds with a large volume per atom in our tests, it missed measured formation enthalpies by 0.06 eV per atom and volumes by 1.7% on average. Its competing phases and elements may have used any of our builds. Put on one zero, their energies agreed within 0.13 meV per atom in nine of ten, but about one magnetic run in fifty ended in another state."}}, "run_times": {"relaxation_and_ground_state": ["The learned potential PET-MAD, first guess at the structure, which DFT may not use (8 atoms): 18 s on 4 vCPUs (Intel Xeon).", "r²SCAN+rVV10 single point, 3 runs (8 atoms): from 12 s (40 k-points, spin-polarised) to 28 s (200 k-points) on 4 vCPUs (Intel Xeon), summing to 67 s.", "r²SCAN+rVV10 relaxation, 2 runs (8 atoms, 5 steps): 11 s (24 k-points) and 33 s (40 k-points) on 4 vCPUs (Intel Xeon).", "r²SCAN+rVV10 single point with band energies (8 atoms, 40 k-points, bands at 111 k-points): 10 s on 16 vCPUs (Intel Xeon).", "r²SCAN+rVV10 single point with band energies (8 atoms, 40 k-points, bands at 15 k-points): 11 s on 4 vCPUs (Intel Xeon).", "Together these used 12 vCPU-minutes."]}}